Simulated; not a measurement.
{"formula": "TaFePd6", "space_group": "P4/mmm", "property": "plasma frequency and Fermi velocity", "method": {"name": "r²SCAN", "program": "The DFT code and BoltzTraP2 26.3.1", "known_error": "In our tests on 28 metals, its plasma frequencies missed the measured ones by 13% in the median and were mostly too high, most of all in the magnets Fe and FeSn, at 1.7 and 2.6 times the measured."}, "notes": ["BoltzTraP2 interpolated the bands from 550 irreducible k-points. The sums over the Fermi surface are at 300 K, without spin–orbit coupling. The plasma frequency is Drude's, unscreened. All electrons are taken to have one mean free path λ, which isn't calculated. Correlations that make electrons heavier are left out.", "These are the figures of the magnetic order that is given, and can change much with that order.", "The remaining notes are on the crystal's structure and ground state.", "r²SCAN can give a metal moments that are too large, or that the real one lacks, and can choose the wrong order."], "structure": {"cell": {"a": 5.521, "c": 3.884}, "sites": [["Ta", "1a", 0, 0, 0], ["Fe", "1c", 0.5, 0.5, 0], ["Pd", "2f", 0, 0.5, 0], ["Pd", "4k", 0.2491, 0.2491, 0.5]], "relaxed_in": "r²SCAN", "starting_structure": "a calculated one from the Alexandria database"}, "values": {"plasma_frequency_eV": 2.09, "rms_fermi_velocity_1e5_m_per_s": 2.58, "resistivity_times_mean_free_path_1e-16_ohm_m2": 34.4, "lowest_plasma_frequency_eV": 1.96, "highest_plasma_frequency_eV": 2.32, "resistivity_times_mean_free_path_along_best_axis_1e-16_ohm_m2": 29.2, "resistivity_times_mean_free_path_along_worst_axis_1e-16_ohm_m2": 37.7}, "ground_state": {"method": "r²SCAN", "program": "dft", "energy_above_hull_meV_per_atom": 0, "magnetic_order": "antiferromagnetic"}, "notes_on_the_results": {"notes": ["The plasma frequency is 1.96 eV in the ab plane and 2.32 along c, with a root mean square of 2.09. On their own k-mesh, these sums have 0.37 states per eV and atom at the Fermi level.", "The resistivity times λ is 37.7 × 10⁻¹⁶ Ω m² in the ab plane and 29.2 along c, with a harmonic mean of 34.4."]}, "run_times": {"this_property": ["r²SCAN single point with band energies, 8 runs (16 atoms, 8×8×8 k-mesh, spin-polarised): from 34 s (bands at 40 k-points) to 1.9 min (bands at 275 k-points) on 16 vCPUs (AMD EPYC), summing to 11 min.", "BoltzTraP2, band interpolation and Boltzmann transport, 4 runs (16 atoms): from 4 s (20 bands, 40 irreducible k-points) to 14 s (22 bands, 550 irreducible k-points) on 4 vCPUs (AMD EPYC), summing to 30 s.", "Together these used 3.0 vCPU-hours."]}}